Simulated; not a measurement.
{"formula": "BaZnSbF", "space_group": "P4/nmm", "property": "optical response and colour of a metal", "method": {"name": "r²SCAN", "program": "dft", "known_error": "In our tests on 21 metals, its reflectance near 633 nm missed the measured one by 4 percentage points in the median, but by 19 to 28 in copper, TiN and AuAl₂, and in an earlier test by 38 in VN."}, "notes": ["The spectrum is that of independent particles, without local fields or spin–orbit coupling. The free electrons' damping isn't calculated, but taken as 0.1 eV. The transitions between bands are smeared by 0.1 eV, and their lifetimes, which would smooth peaks and dips, are left out.", "A reflectance is a flat surface's at normal incidence, and the colour is that of its mirror reflection in daylight. They and ε are means over polarisations. The film is free-standing and has that mean ε, and the sunlight is AM1.5G. The sphere is far smaller than the wavelength, and a value for a range is a mean over photon energy."], "caution": "Some of these results are doubtful; see the notes after them.", "structure": {"origin_choice": 2, "cell": {"a": 4.446, "c": 9.798}, "sites": [["Ba", "2c", 0.25, 0.25, 0.351], ["Zn", "2a", 0.75, 0.25, 0], ["Sb", "2c", 0.25, 0.25, 0.8351], ["F", "2b", 0.75, 0.25, 0.5]], "relaxed_in": "r²SCAN", "starting_structure": "a measured one from the Crystallography Open Database"}, "values": {"unscreened_plasma_energy_of_free_electrons_eV": null, "polarisation_of_plasmon_and_onset": "none, as they are those of the mean ε", "lowest_plasmon_eV": null, "interband_onset_eV": 1.99, "reflectance_percent": {"450 nm": 47, "550 nm": 35, "633 nm": 32, "650 nm": 31}, "permittivity_at_633_nm": {"ε1": 13, "ε2": 0.81}, "interband_ε2": {"0.5 eV": 0.02, "0.75 eV": 0.02, "1 eV": 0.1, "1.25 eV": 0.15, "1.5 eV": 0.16, "2 eV": 1.0, "3 eV": 11, "5 eV": 7.6}, "colour_CIELAB": {"L*": 66, "a*": 3, "b*": -12, "C*": 12}, "sunlight_absorbed_by_an_opaque_piece_percent": 69, "daylight_through_a_10_nm_film_percent": 52, "width_of_hyperbolic_range_eV": 0.02, "absorption_of_a_small_sphere_in_water_um2_per_um3": {"400 to 700 nm": 3.6, "700 to 1350 nm": 0.15}, "mean_interband_ε2_from_800_to_2500_nm": 0.09}, "ground_state": {"method": "r²SCAN", "program": "dft", "energy_above_hull_meV_per_atom": 0, "magnetic_order": "none"}, "notes_on_the_results": {"notes": ["In this method it is a semimetal, whose few free carriers depend on how the Fermi level is smeared. Their plasma energy comes out about 1.0 eV (1.2 across c and 0.1 along c), which is too rough to count as a value, and the plasmon gets none either.", "Up to 8 eV, the mean ε₂ of the transitions between bands has local peaks of 21 at 2.8 eV and 19 at 4.1 eV. It first reaches 1 at 1.99 eV.", "At 633 nm, depending on the polarisation, it reflects 35% across c and 26% along c, a contrast of 8 points by the unrounded values.", "The absorption of a small sphere of it in water has no strong, clear peak between 0.5 and 5 eV, but rises to 67 μm² per μm³ by 5 eV. The sphere's plasmon needs ε₁ near −3.5 and a small ε₂.", "From 4.08 eV to 4.26 eV, ε₁ is negative for one polarisation and positive for another, and that is the widest of several such stretches. But to count as hyperbolic it has to be larger in size than ε₂ in both, and no such range is 0.05 eV wide. Within that stretch it comes nearest at 4.18 eV, where ε is 2.2 + 16i across c and −3.4 + 24i along c.", "The remaining notes are on the crystal's structure and ground state.", "The ground state's bands, in r²SCAN, touch or overlap only slightly, and that functional can close a real gap."]}, "run_times": {"this_property": ["r²SCAN single point with independent-particle optics (8 atoms, 294 k-points, 65 empty bands): 8.9 min on 4 vCPUs (AMD EPYC)."]}}